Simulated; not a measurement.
{"step": "AlH2F* → AlH2* + F*", "face": "NiAl(110)", "about": "Part of a network of reactions for the thermal atomic layer deposition of NiAl on itself. The slab was cut from the crystal at rev-vdW-DF2's lattice (a = 2.881 Å), and is 6.2 Å thick, with its lowest 50% of atoms held and Al and Ni outermost. In rev-vdW-DF2 it had the lowest surface energy of 8 endings of 5 low-index faces that aren't polar, each in its smallest cell, at chemical potentials midway between those of the film's equilibria with its two neighbouring solids. In rev-vdW-DF2's tests of this slab with Cl, CO and an adatom, a finer k-mesh than the energies' moved an energy of adsorption by up to 0.02 eV (1.2%), a wider cell (where the site was the same) by 0.01 eV (1.1%), and more held layers by 0.04 eV (2.9%), where the percentages are of those energies' mean size.", "method": "Plane-wave PAW DFT in our DFT code. rev-vdW-DF2 made the structures and vibrations, from starts that learned potentials proposed, and r²SCAN+rVV10, optB88-vdW and RPBE are single points on those structures. optB88-vdW is close kin to rev-vdW-DF2, so their agreement shows little, and RPBE has no dispersion, so it binds large fragments too weakly. A star marks what is adsorbed. Each fragment is alone in its cell on a clean face, where a film that grows is crowded and rough. Energies are electronic, with no zero-point energy unless they say so. The slab is Al32Ni32, with its lowest 32 atoms held, in a cell of 0.94 nm² by 22.5 Å, with a dipole correction. Its k-mesh is 2×2 shifted for structures and 3×3 for energies, which are extrapolated from a Gaussian smearing of 0.2 eV. Each energy had a search for lower electronic states. rev-vdW-DF2's also tested for a magnet, and the other methods have spin only where it found one. Wavenumbers are with the slab held still, so by the reduced mass the stretch of a bond to one of its atoms is too low, by up to about half where that atom is much the lighter. Reactants and products are each at their lowest found, and apart, from runs that aren't among those timed here. Free molecules and solids were relaxed in rev-vdW-DF2 too, in cells and meshes of their own, and each method has one cutoff for them and the slab. Atoms count as bonded within 1.22 times the sum of their covalent radii plus 0.1 Å, and hollows of different stacking aren't told apart.", "search": "The learned potential PET-MAD began 18 scans and 40 guesses with the bonds half made, and refined the lowest, which it also tried at 24 other places. Another learned potential climbed from 32 copies of the lowest tops. DFT tried 4 of the lowest paths, and a lower one may exist. Moves between sites and conformers are taken to be faster than the step. One calculator jumped between all these structures, which is the likely cause of any warning on its trajectory's energy.", "known_errors": ["Against 15 barriers of small molecules on Ru, Rh, Ir and NiAl, derived from measurements (three are those of functionals that match molecular beams, one of them RPBE), the mean absolute error was 0.41 eV (46% of the mean size) in rev-vdW-DF2, 0.50 (55%) in r²SCAN+rVV10, 0.35 (39%) in optB88-vdW and 0.16 (18%) in RPBE. On average rev-vdW-DF2 put the 7 from the gas 0.56 eV (77%) too low, the 5 splittings on the surface 0.29 eV (31%) too low and the 3 recombinations 0.28 eV (22%) too high. In rev-vdW-DF2, 29 differences between them of over 0.2 eV (0.87 on average) were 58% off, and 86% had the right sign. So rev-vdW-DF2 missed our pass mark (0.2 eV and 25%, with differences under 50% off and 85% right in sign). RPBE met it. Trends between faces are barely tested. No measured case had a halogen, a precursor or a large ligand, or was on Mo or a silicide.", "In all 26 whole reactions that were checked against tabulated enthalpies (of metal halides, carbonyls and RuO₄), all four methods put the way from the gaseous precursor to the film too far uphill, by a mean 1.6 to 1.9 eV a molecule (47% to 57% of the mean size). Their spread doesn't show this error, and how it's shared among the steps is unknown.", "A random 162 steps were searched again on PET-MAD alone, about three times as hard and from another seed. In rev-vdW-DF2 its top was over 0.1 eV lower (about 14% of a typical barrier) in 24, and that much higher in 11. Only 10 of the lower ones were converged saddles that lead to the products, and those were at most 0.5 eV lower.", "As a test of the program alone, VASP made r²SCAN+rVV10 single points on the same structures for 1099 steps of smaller fragments without spin. Its barriers differed from our DFT code's by a mean 0.004 eV (0.6% of their mean size), and by at most 0.03."], "outcome": "The top is a saddle that was converged on DFT's forces, with a negative curvature along its mode. DFT relaxations from its two sides gave the structures before and after it. Those could stop at 0.05 eV/Å, so either may be a shelf and no true minimum.", "top_above_the_reactants_eV": {"rev-vdW-DF2": 0.82, "r²SCAN+rVV10": 0.97, "optB88-vdW": 0.81, "RPBE": 0.73, "range": "0.24 eV, 29% of their mean size (0.16 eV without RPBE)"}, "top_above_the_free_molecule_eV": {"rev-vdW-DF2": -1.18, "r²SCAN+rVV10": -1.44, "optB88-vdW": -1.13, "RPBE": -0.68, "range": "0.76 eV, 69% of their mean size (0.31 eV without RPBE)", "signs": "agree"}, "reaction_energy_eV": {"rev-vdW-DF2": 0.81, "r²SCAN+rVV10": 0.91, "optB88-vdW": 0.8, "RPBE": 0.71, "range": "0.20 eV, 25% of their mean size (0.11 eV without RPBE)", "signs": "agree"}, "rates": {"about": "By transition-state theory, at kT/h over the highest in free energy of the top and the two sides, with no tunnelling, diffusion or count of equivalent paths. Where two fragments meet, a constant is per site, and is to be multiplied by both coverages. The adsorbate's atoms vibrate harmonically on a rigid slab, with imaginary modes and those under 50 cm⁻¹ raised to that, which understates the entropy of what is loosely bound.", "°C": [200, 300, 400], "forward": {"rev-vdW-DF2_zero_point_change_to_the_top_eV": -0.04, "rev-vdW-DF2_prefactor_over_the_top_at_300_°C_per_s": "1.5e+13", "log10_rate_constant_per_s": {"rev-vdW-DF2": [4.9, 6.4, 7.4], "r²SCAN+rVV10": [3.3, 5.0, 6.3], "optB88-vdW": [5.0, 6.5, 7.5], "RPBE": [5.8, 7.1, 8.1], "range": [2.5, 2.1, 1.8], "range_without_RPBE": [1.7, 1.5, 1.2]}}, "backward": {"rev-vdW-DF2_zero_point_change_to_the_top_eV": -0.01, "rev-vdW-DF2_prefactor_over_the_top_at_300_°C_per_s": "2.1e+12", "log10_rate_constant_per_s": {"rev-vdW-DF2": [12.3, 12.4, 12.4], "r²SCAN+rVV10": [11.8, 11.9, 12.0], "optB88-vdW": [12.4, 12.4, 12.4], "RPBE": [12.1, 12.2, 12.2], "range": [0.6, 0.5, 0.4], "range_without_RPBE": [0.6, 0.5, 0.4]}}, "from_the_gas": {"about": "Of an ideal gas that is trapped at every collision, and then either leaves or takes this step, on 15 sites a nm².", "collisions_per_site_and_s_at_10_Pa": [12000.0, 11000.0, 9800.0], "log10_chance_per_collision": {"rev-vdW-DF2": [0.0, 0.0, 0.0], "r²SCAN+rVV10": [0.0, 0.0, 0.0], "optB88-vdW": [0.0, 0.0, 0.0], "RPBE": [0.0, 0.0, 0.0], "range": [0.0, 0.0, 0.0], "range_without_RPBE": [0.0, 0.0, 0.0]}}}, "in_rev-vdW-DF2": {"apart": {"AlH2F*": "Al to 2 Al and 2 Ni; F to 1 Al; H to 1 Ni", "AlH2*": "Al to 2 Al and 2 Ni; H to 1 Ni", "F*": "F to 1 Al"}, "along_the_path": {"before": {"eV_against_the_top_on_the_structures_mesh": -0.18, "parting_Al1–F2_Å": 1.86, "bonded": "Al to 3 Al and 2 Ni; F to 1 Al; H to 1 Ni"}, "top": {"eV_against_the_top_on_the_structures_mesh": 0.0, "parting_Al1–F2_Å": 2.58, "bonded": "Al to 2 Al and 2 Ni; F to 1 Al; H to 1 Ni"}, "after": {"eV_against_the_top_on_the_structures_mesh": -0.04, "parting_Al1–F2_Å": 3.41, "bonded": "Al to 2 Al and 2 Ni; F to 1 Al; H to 1 Ni"}}, "at_the_top": {"bonds_to_the_slab_Å": {"Al1–Ni(s)": [2.32, 2.5], "Al1–Al(s)": [2.83, 2.95], "F2–Al(s)": [1.75], "H4–Ni(s)": [1.55]}, "own_bonds_Å": {"Al1–H3": 1.58, "Al1–H4": 1.93}, "bader_charge_e": -0.18, "bader_charges_e": {"Al1": 1.82, "F2": -0.91, "H3": -0.67, "H4": -0.43}, "work_function_eV": {"clean": 4.89, "with_it": 5.19}, "d_band_centre_of_the_bonded_atoms_when_clean_eV": -1.53, "largest_move_of_a_slab_atom_Å": 0.38, "wavenumbers_cm-1": "76i 104 118 140 266 300 384 452 521 764 1631 1917", "structure_Å": "Al1 0.00 0.00 1.84; F2 -0.25 2.56 2.03; H3 0.21 -0.06 3.40; H4 -1.07 -1.59 1.63; Al(s) 1.60 -1.61 -0.05; Al(s) -1.88 0.83 -0.11; Ni(s) -0.95 -1.50 0.08; Ni(s) 0.74 0.74 -0.24; Al(s) -0.14 3.09 0.37"}}, "notes": ["No barrier was sought between the gas and its adsorbed state."], "run_times": ["a search for a fragment's poses with the learned potential PET-MAD (68 atoms): 183 s on 16 vCPUs (AMD EPYC).", "a search for a step's saddles with the learned potential PET-MAD (68 atoms): 1,088 s on 16 vCPUs (AMD EPYC).", "rev-vdW-DF2 search for a saddle and its ends in our DFT code, with the learned potential PET-MAD choosing the steps, 2 runs (68 atoms): 242 to 892 s each on 16 vCPUs (AMD EPYC).", "rev-vdW-DF2 relaxation of a slab in our DFT code (64 atoms): 23 s on 16 vCPUs (AMD EPYC).", "rev-vdW-DF2 single point on a slab in our DFT code, with a search for lower electronic states, 3 runs (64 to 68 atoms): 11 to 175 s each on 16 vCPUs (AMD EPYC).", "r²SCAN+rVV10 single point on a slab in our DFT code, with a search for lower electronic states, 2 runs (64 to 68 atoms): 71 to 128 s each on 16 vCPUs (AMD EPYC).", "optB88-vdW single point on a slab in our DFT code, with a search for lower electronic states, 2 runs (64 to 68 atoms): 18 to 36 s each on 16 vCPUs (AMD EPYC).", "RPBE single point on a slab in our DFT code, with a search for lower electronic states, 2 runs (64 to 68 atoms): 17 to 24 s each on 16 vCPUs (AMD EPYC).", "searches for saddles and their ends with a learned potential, and not DFT (68 atoms): 18 s on one shared H100.", "rev-vdW-DF2 force constants of an adsorbate by finite differences in our DFT code (68 atoms): 268 s on 16 vCPUs (AMD EPYC)."]}